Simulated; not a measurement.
{"formula": "CaPdGeO5", "space_group": "C2/c", "property": "band gap", "method": {"name": "HSE06, without phonons or spin–orbit coupling, but for the values that name the coupling", "program": "dft", "known_error": "We have no test on such crystals, and in our tests on nine compounds of Pd, Pt or Ir without moments, none an oxide, fluoride or chloride, HSE06 missed the measured gap by 0.3 eV on average, either way."}, "notes": ["HSE06's band edges were sought on its k-mesh, at points where the ground state's bands lie at or near their edges, and where its own levels pointed to a narrower gap. So a place that symmetry doesn't fix is usually taken from those bands, and is only rough.", "Coordinates of k are in the reciprocal axes of the conventional cell."], "structure": {"cell": {"a": 6.626, "b": 8.957, "c": 7.149, "beta": 114.72}, "sites": [["Ca", "4e", 0, 0.3366, 0.25], ["Pd", "4a", 0, 0, 0], ["Ge", "4e", 0, 0.6893, 0.25], ["O", "4e", 0, 0.0889, 0.25], ["O", "8f", 0.1143, 0.2048, 0.6117], ["O", "8f", 0.1849, 0.4368, 0.9321]], "relaxed_in": "r²SCAN", "starting_structure": "a calculated one from the Alexandria database"}, "values": {"band_gap_eV": 1.74, "gap_type": "indirect", "valence_top_at": "near k = (0, 0.47, 0)", "conduction_bottom_at": "zone-boundary point k = (0, 1, 0)", "least_direct_gap_eV": 1.84, "least_direct_gap_at": "zone-boundary point k = (0, 1, 0)", "band_gap_with_spin_orbit_eV": 1.75}, "ground_state": {"method": "r²SCAN", "program": "dft", "energy_above_hull_meV_per_atom": 36, "band_gap_eV": 0.44, "magnetic_order": "none"}, "notes_on_the_results": {"notes": ["The gap with spin–orbit coupling is HSE06's, plus the 0.01 eV that the coupling adds to the gap in r²SCAN on this structure."]}, "run_times": {"this_property": ["HSE06 single point with band energies (16 atoms, 84 k-points, bands at 7 k-points): 38 s on 16 vCPUs (AMD EPYC).", "r²SCAN+SOC single point with band energies (16 atoms, 84 k-points, with a search for the band edges over many further k-points): 38 s on 16 vCPUs (AMD EPYC).", "Together these used 20 vCPU-minutes.", "Of these, the runs added for a study of the band edges with spin–orbit coupling (methods run: r²SCAN+SOC) used 10 vCPU-minutes.", "A calculation may also rest on runs that weren't added for it."]}}